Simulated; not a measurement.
{"formula": "Zr5TiNi6", "space_group": "C2/m", "property": "Bader charges", "method": {"name": "r²SCAN, with Bader's analysis of the density", "program": "our DFT code", "known_error": "In our tests on over 100 crystals, our DFT code's and VASP's mean charges of an element differed by 0.01 e in the median, and by about 0.3 e at most, in perchlorates, where our DFT code's match a calculation with all the electrons."}, "notes": ["Sites are numbered by element in the order of the structure's list, and are given only where an element's atoms differ by 0.05 e or more.", "A Bader charge is not an oxidation state: in a salt it's usually smaller, and in an alloy it also counts how the atoms share the space.", "Our own script averages the atoms' charges, and gives any maximum of the density on a bond between two like atoms of a non-metal or metalloid to those atoms.", "Electrons between the atoms, as in an electride, count as an atom's unless the density has a maximum there."], "structure": {"cell": {"a": 14.507, "b": 4.035, "c": 6.726, "beta": 102.1}, "sites": [["Zr", "2a", 0, 0, 0], ["Zr", "4i", 0.3241, 0, 0.9148], ["Zr", "4i", 0.3272, 0, 0.4205], ["Ti", "2c", 0, 0, 0.5], ["Ni", "4i", 0.1328, 0, 0.325], ["Ni", "4i", 0.1352, 0, 0.8004], ["Ni", "4i", 0.499, 0, 0.2785]], "relaxed_in": "r²SCAN", "starting_structure": "a calculated one from the Alexandria database"}, "values": {"mean_charges_e": {"Zr": 1.45, "Ti": 1.33, "Ni": -1.43}, "charges_of_unlike_sites_e": {"Zr1": 1.42, "Zr2": 1.43, "Zr3": 1.49, "Ni1": -1.58, "Ni2": -1.6, "Ni3": -1.11}, "mean_basin_volumes_Å3": {"Zr": 14.7, "Ti": 9.7, "Ni": 18.2}}, "ground_state": {"method": "r²SCAN", "program": "our DFT code", "energy_above_hull_meV_per_atom": 43, "magnetic_order": "none"}, "notes_on_the_results": {"notes": ["The remaining notes are on the crystal's structure and ground state.", "The crystal's relaxation began in space group Immm with 12 atoms in the primitive cell, and didn't keep that symmetry."]}, "run_times": {"this_property": ["Our DFT code, r²SCAN single point with Bader charges (12 atoms, 540 k-points): 4.2 min on 4 vCPUs (Intel Xeon)."]}}